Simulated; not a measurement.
{"formula": "La2AgMnSe5", "space_group": "Cmcm", "property": "plasma frequency and Fermi velocity", "method": {"name": "r²SCAN", "program": "The DFT code and BoltzTraP2 26.3.1", "known_error": "In our tests on 28 metals, its plasma frequencies missed the measured ones by 13% in the median and were mostly too high, most of all in the magnets Fe and FeSn, at 1.7 and 2.6 times the measured."}, "notes": ["BoltzTraP2 interpolated the bands from 1576 irreducible k-points. The sums over the Fermi surface are at 300 K, without spin–orbit coupling. The plasma frequency is Drude's, unscreened. All electrons are taken to have one mean free path λ, which isn't calculated. Correlations that make electrons heavier are left out.", "These are the figures of the magnetic order that is given, and can change much with that order.", "The remaining notes are on the crystal's structure and ground state.", "Without a U, r²SCAN can turn an insulating sulfide or selenide with moments into a metal, as r²SCAN did GaV₄S₈ in our tests, though most such metals had no gap in HSE06 either.", "r²SCAN can give a metal moments that are too large, or that the real one lacks, and can choose the wrong order."], "structure": {"cell": {"a": 4.192, "b": 18.726, "c": 11.147}, "sites": [["Ag", "4c", 0, 0.0023, 0.25], ["La", "8f", 0, 0.3772, 0.0303], ["Mn", "4c", 0, 0.7173, 0.25], ["Se", "4a", 0, 0, 0], ["Se", "4c", 0, 0.5843, 0.25], ["Se", "4c", 0, 0.8591, 0.25], ["Se", "8f", 0, 0.2164, 0.0982]], "relaxed_in": "r²SCAN", "starting_structure": "a calculated one from the Alexandria database"}, "values": {"plasma_frequency_eV": 1.53, "rms_fermi_velocity_1e5_m_per_s": 2.82, "resistivity_times_mean_free_path_1e-16_ohm_m2": 64.8, "lowest_plasma_frequency_eV": 1.04, "highest_plasma_frequency_eV": 2.0, "resistivity_times_mean_free_path_along_best_axis_1e-16_ohm_m2": 41.1, "resistivity_times_mean_free_path_along_worst_axis_1e-16_ohm_m2": 131, "spin_polarisation_of_current_percent": 60}, "ground_state": {"method": "r²SCAN", "program": "dft", "energy_above_hull_meV_per_atom": 75, "magnetic_order": "ferromagnetic"}, "notes_on_the_results": {"notes": ["The plasma frequency is 2.00 eV along c, 1.40 along a and 1.04 along b, with a root mean square of 1.53.", "The resistivity times λ is 41.1 × 10⁻¹⁶ Ω m² along c, 69.7 along a and 131 along b, with a harmonic mean of 64.8.", "The mean plasma frequency is 1.37 eV for the majority spin and 0.69 eV for the minority spin, which add in squares. In these sums the two spins have 0.21 and 0.06 states per eV and atom, with root-mean-square velocities of 2.85 and 2.68 × 10⁵ m/s. With one relaxation time, the current's spin polarisation is 60%, in favour of the majority spin."]}, "run_times": {"this_property": ["r²SCAN single point with band energies, 13 runs (18 atoms, 240 k-points, spin-polarised): from 60 s (bands at 45 k-points) to 3.2 min (bands at 320 k-points) on 16 vCPUs (AMD EPYC), summing to 28 min.", "BoltzTraP2, band interpolation and Boltzmann transport, 5 runs (18 atoms, 10 bands): from 3 s (228 irreducible k-points) to 19 s (1,576 irreducible k-points) on 4 vCPUs (AMD EPYC), summing to 35 s.", "Together these used 7.5 vCPU-hours."]}}